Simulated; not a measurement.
{"formula": "Hf4FeAl", "space_group": "P4/mcc", "property": "Mössbauer parameters", "of": {"nucleus": "57Fe"}, "method": {"name": "r²SCAN", "program": "dft", "known_error": "In our tests its isomer shifts missed 37 measured ones by 0.07 mm/s on average, and its splittings were typically a quarter off, but far more in FeSi, FeP and FeSe and where d orbitals are nearly degenerate."}, "notes": ["The parameters are for atoms at rest. Velocities are for the γ ray of 14.41 keV. The splitting has the sign of eQVzz, for the excited level's tabulated quadrupole moment Q of +160 mb (Stone, IAEA, INDC(NDS)-0833, 2021).", "The isomer shift is against α-iron, at room temperature, from the density at the nucleus by a straight line that is fitted to the measured shifts of 37 sites.", "Spin–orbit coupling is left out, which can move the gradients at and beside Hf. In our tests it moved some heavy elements' by next to nothing, and Bi's in Bi₂Se₃ by over half.", "The remaining notes are on the crystal's structure and ground state.", "r²SCAN puts the magnetic metals Cr, Fe and Co too low in energy beside many of their compounds, so one that has been made can seem unstable, most of all where that element is among its competing phases."], "values": {"sites": {"Fe": {"isomer_shift_mm_per_s": -0.55, "quadrupole_splitting_mm_per_s": -0.88, "Vzz_1e21_V_per_m2": -5.29, "asymmetry": 0, "Vzz_axis": "along c (towards a neighbouring Fe)"}}}, "structure": {"cell": {"a": 6.481, "c": 5.554}, "sites": [["Hf", "8m", 0.1505, 0.31, 0], ["Fe", "2a", 0, 0, 0.25], ["Al", "2c", 0.5, 0.5, 0.25]], "relaxed_in": "r²SCAN", "starting_structure": "a calculated one from the Alexandria database"}, "ground_state": {"method": "r²SCAN", "program": "dft", "energy_above_hull_meV_per_atom": 84, "magnetic_order": "none"}, "notes_on_the_results": {"notes": ["By Löwdin's projections, Fe's d orbitals hold 6.95 electrons, and dxy + dx²−y² − (dxz + dyz)/2 − dz² is −0.07, with z along the axis of Vzz. These counts move charge from anions to cations, so they compare only between sites with like neighbours, and to about 0.03 electron. A positive imbalance makes Vzz more positive, but uneven p orbitals, which aren't counted, often outweigh it."]}, "run_times": {"this_property": ["r²SCAN single point with electric field gradients (12 atoms, 784 k-points): 34 s on 16 vCPUs (Intel Xeon).", "r²SCAN single point with electric field gradients (12 atoms, 384 k-points): 72 s on 4 vCPUs (Intel Xeon).", "r²SCAN single point (12 atoms, 384 k-points): 86 s on 4 vCPUs (Intel Xeon).", "Together these used 20 vCPU-minutes."]}}